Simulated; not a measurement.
{"formula": "Ba3AgU2S9", "space_group": "P3m1", "property": "orbital make-up of the electronic states", "method": {"name": "r²SCAN+rVV10, with Löwdin's projections of the states", "program": "our DFT code", "known_error": "In our tests on 61 crystals, our DFT code and VASP agreed within 0.05 eV on a centre and 1 point on a share nine times in ten, but another choice of orbitals often changes a share by 10 to 60% of itself, and typically moves a centre by 0.1 eV, or by 0.3 for an early metal's d and 0.7 for a metal's p."}, "notes": ["Our DFT code projects the states on free atoms' orbitals, made orthogonal by Löwdin's method, and our own script averages over energy, so counts and shares are approximate.", "A shell's centre is the mean energy of the middle 80% of its filled states, over all its element's atoms, and its marks are the means around their 10% and 90% points. Its count includes its share of the bonds, so a formally empty shell has one too.", "Energies are from the valence-band top, and states are counted down to −12 eV, or −17 for Ba 5p, U 6d and S 3p. A shell may have gaps between its marks, so its centre is a mean and needn't be a level. Weight in a distant band can pull a mark far out, and the centre too.", "In reality the 5f states of U are much changed by spin–orbit coupling and by correlation, which are left out, so their figures are only a rough guide.", "The shares of the highest filled and the lowest empty state are means over any states that are degenerate with them. Those within 0.3 eV can differ, since a flatter band nearby can outweigh that state.", "The rest of the states lies in shells that aren't named, such as most elements' outer s, or in no orbital, as between the atoms. Most metals' empty p shells aren't projected on, so their neighbours' counts and shares take in part of that weight.", "The empty d shell of Ba is projected on for the shares, and not for the counts.", "The d shells of Ba and U are wide enough to take in part of the neighbours' states, so their weight in the filled states can be too high.", "These states are calculated without spin–orbit coupling, which would split Ba 5p.", "The remaining notes are on the crystal's structure and ground state.", "A partly filled 5f shell has several states in r²SCAN, and a calculation can end in one that is up to 0.1 eV per atom above the lowest, with another gap and another ranking of the magnetic orders. An order of the 5f electrons can distort a crystal far more here than it really does: in our tests it strained a cubic one by 3.5%.", "The ground state's moments on uranium are the spins alone, without the orbital moments that spin–orbit coupling brings. The real moments on uranium, and their order, may be quite different, or they may vanish.", "r²SCAN puts the filled 5f levels of uranium too high and the empty ones too low, so the real gap may be much wider than r²SCAN's.", "r²SCAN+rVV10 can choose the wrong magnetic order, or give one to a crystal that really has none."], "values": {"filled_shells": {"Ag 4d": {"electrons_per_atom": 9.7, "centre_eV": -3.49, "lower_mark_eV": -4.5, "upper_mark_eV": -1.0}, "Ba 5p": {"electrons_per_atom": 6.0, "centre_eV": -13.27, "lower_mark_eV": -13.5, "upper_mark_eV": -12.7}, "U 6d": {"electrons_per_atom": 3.0, "centre_eV": null, "lower_mark_eV": null, "upper_mark_eV": -2.2}, "U 5f": {"electrons_per_atom": 2.9, "centre_eV": -1.34, "lower_mark_eV": -2.9, "upper_mark_eV": 0.0}, "S 3p": {"electrons_per_atom": 4.7, "centre_eV": -2.36, "lower_mark_eV": -4.1, "upper_mark_eV": -0.8}}, "shares_within_0.3_eV_of_the_valence_band_top_percent": {"U 5f": 38, "S 3p": 34, "Ag 4d": 18, "U 6d": 3, "Ba 5d": 1, "the rest": 6}, "shares_within_0.3_eV_of_the_conduction_band_bottom_percent": {"U 5f": 94, "S 3p": 2, "U 6d": 2, "Ba 5d": 1, "the rest": 1}, "shares_of_the_highest_filled_state_percent": {"U 5f": 99}, "shares_of_the_lowest_empty_state_percent": {"U 5f": 98, "Ba 5d": 1, "the rest": 1}}, "structure": {"cell": {"a": 7.197, "c": 8.921}, "sites": [["Ag", "1a", 0, 0, 0], ["Ba", "1a", 0, 0, 0.4772], ["Ba", "1b", "1/3", "2/3", 0.1526], ["Ba", "1c", "2/3", "1/3", 0.8604], ["U", "1b", "1/3", "2/3", 0.6796], ["U", "1c", "2/3", "1/3", 0.3286], ["S", "3d", 0.169, 0.831, 0.8335], ["S", "3d", 0.4986, 0.5014, 0.5065], ["S", "3d", 0.8335, 0.1665, 0.1717]], "relaxed_in": "r²SCAN+rVV10", "starting_structure": "a calculated one from the Alexandria database"}, "ground_state": {"method": "r²SCAN+rVV10", "program": "our DFT code", "energy_above_hull_meV_per_atom": null, "magnetic_order": "antiferromagnetic"}, "notes_on_the_results": {"notes": ["Part of U 6d lies far down, among the s bands, which pull its lower mark down to −12.5 eV, and can pull its centre too, which comes out at −5.12 eV, so neither is given as a value.", "The highest energy at which Ba 5p holds most of the states is −13.11 eV, and the next band begins 0.05 eV above that.", "The remaining notes are on the crystal's structure and ground state.", "The crystal's relaxation began in space group P-3m1 with 15 atoms in the primitive cell, and didn't keep that symmetry.", "The f electrons can settle in several states here, and a plain start needn't reach the lowest. So after a first relaxation and search of the magnetic orders, our DFT code searched for it, on coarse settings and with no symmetry imposed. The r²SCAN+rVV10 structure and order were then found again, starting from that search's orbitals. A lower state may still exist, as in a larger cell. The crystal isn't compared with competing phases, since their orbitals weren't searched in that way. The ground state wasn't run with spin–orbit coupling, since such a run can't be started from chosen orbitals here."]}, "run_times": {"this_property": ["Our DFT code, r²SCAN+rVV10 single point with density of states, 2 runs (30 atoms, 5×5×5 k-mesh, 9×9×9 k-mesh for the density of states, spin-polarised): 49 to 57 min each on 16 vCPUs (Intel Xeon).", "Of these, the runs added for the analysis of the shells (methods run: r²SCAN+rVV10) used 13 vCPU-hours.", "A calculation may also rest on runs that weren't added for it."]}}